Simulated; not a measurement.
{"formula": "BiCrHfO6", "space_group": "P4_2nm", "property": "Bader charges", "method": {"name": "r²SCAN+U (U = 1 eV on Cr), with Bader's analysis of the density", "program": "our DFT code", "known_error": "In our tests on over 100 crystals, our DFT code's and VASP's mean charges of an element differed by 0.01 e in the median, and by about 0.3 e at most, in perchlorates, where our DFT code's match a calculation with all the electrons."}, "notes": ["A Bader charge is not an oxidation state: in a salt it's usually smaller, and in an alloy it also counts how the atoms share the space.", "Our own script averages the atoms' charges, and gives any maximum of the density on a bond between two like atoms of a non-metal or metalloid to those atoms.", "The values leave out spin–orbit coupling.", "The remaining notes are on the crystal's structure and ground state.", "In our tests on oxides, the gap in r²SCAN with a U missed measured ones by 0.5 eV on average, and was about as often too wide as too narrow.", "r²SCAN+U can choose the wrong magnetic order, or give one to a crystal that really has none."], "structure": {"cell": {"a": 4.774, "c": 9.553}, "sites": [["Bi", "2a", 0, 0, 0], ["Cr", "2a", 0, 0, 0.3336], ["Hf", "2a", 0, 0, 0.6656], ["O", "4c", 0.1884, 0.1884, 0.4962], ["O", "4c", 0.1912, 0.1912, 0.1749], ["O", "4c", 0.203, 0.203, 0.8315]], "relaxed_in": "r²SCAN+U (U = 1 eV on Cr)", "starting_structure": "a calculated one from the Alexandria database"}, "values": {"mean_charges_e": {"Bi": 2.63, "Cr": 1.95, "Hf": 2.75, "O": -1.22}, "mean_basin_volumes_Å3": {"Bi": 12.6, "Cr": 7.9, "Hf": 10.0, "O": 13.1}}, "ground_state": {"method": "r²SCAN+U", "program": "our DFT code", "energy_above_hull_meV_per_atom": 115, "magnetic_order": "antiferromagnetic"}, "run_times": {"this_property": ["Our DFT code, r²SCAN+U single point with Bader charges (36 atoms, 100 k-points, spin-polarised): 54 s on 16 vCPUs (AMD EPYC)."]}}